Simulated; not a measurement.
{"property": "capture of carriers at a defect's level", "host": "α-quartz SiO₂", "formula": "SiO2", "space_group": "P3_221", "defect": "As on a site of Si next to an interstitial F", "symbol": "As_Si–F_i", "level": "(+1/0)", "series": ["Capture at the levels of As_Si–F_i in α-quartz SiO₂", "Capture at the (+1/0) level of As_Si in α-quartz SiO₂, alone and with a neighbouring defect", "Capture at the (+1/0) level of F_i in α-quartz SiO₂, alone and with a neighbouring defect"], "method": "Every value is calculated by DFT, and not measured, in our plane-wave PAW DFT code. Each is under its method's name: the screened hybrid HSE06; DD-r²SCAN, which is r²SCAN with a share of 1/ε∞ = 0.417 of unscreened exact exchange; the middle-range hybrid HISS; or plain r²SCAN, whose gap is too narrow. The cell has 144 sites, on r²SCAN's lattice, with one mean-value k-point and smooth cutoffs centred on 510 eV (HSE06 and HISS) and 570 eV (DD-r²SCAN and r²SCAN). Each charge's start came from a search of many sites, shapes and spins in r²SCAN and HSE06, on an earlier build. HSE06 relaxed those starts. To find two states that a downhill path joins, one charge's structure is then given the other charge and relaxed. Each method relaxed both states at those spins, and followed each along the line through the minima, with closed shells kept unpolarised. Lower electronic states were searched for at both minima's structures, and not at the other points. The points take a looser SCF tolerance than the default, which moved a test's energy by under 0.2 meV. Where the carrier leaves its orbital on the defect, the difference of the two curves is extended as a straight line. Levels have Kumagai and Oba's correction (Phys. Rev. B 89, 195205), and count from that method's own band edges. The ions beyond the cell are added, as a second vibration that a point charge displaces, to the relaxation energies, Huang–Rhys factors, light, barriers and cross-sections. Cross-sections follow Alkauskas, Yan and Van de Walle (Phys. Rev. B 90, 075202), on each method's anharmonic curves. All take HSE06's electron–phonon coupling with the bands within 26 meV of the edge, uncorrected for the cell's charge, and a point charge's Sommerfeld factor at HSE06's harmonic mean mass. That analysis is by our own code. There is no spin–orbit coupling, dispersion term, vibrational entropy or narrowing of the gap by vibrations.", "lab_check": {"result": "This kind missed most of the marks that were set before it was compared with measurements. Only its levels passed. The figures are HSE06's, mostly for Si, Ge and GaN, and no gate oxide or silicon nitride was checked.", "levels": "Passed in HSE06 and DD-r²SCAN, and missed in the other two. 55 of 57 were found, and missed by 0.13 eV on average (10% of the gap), and by up to 0.67. DD-r²SCAN's missed by 0.13, HISS's by 0.18 and r²SCAN's by 0.28. Differences within a host missed by 0.14 eV, which is 90% of their mean size, though those over 0.2 eV had the right sign in 93% of pairs. The only three in oxides (Ga₂O₃ and ZnO) were all about 0.4 eV too shallow (34 to 71% of their depth). HSE06's gaps of GaN and AlN are 8% too narrow, and the other hybrids' 5 to 16% too wide. Oxides' gaps may be further off.", "relaxation_energies": "Missed. 20 were too large by 0.17 eV on average (53% of the measured mean), as an offset and not a factor, and the other hybrids' were larger still. In GaN about 0.07 eV of that comes from how the measured ones are defined. Changes within a host were good to 28%, and those over 0.1 eV had the right sign in 96% of pairs. Ten phonon energies were 37% too low, largely as they leave out the ions beyond the cell.", "light": "Missed. All 16 energies were too low, by 0.45 eV on average (17%; DD-r²SCAN's missed by 12% and HISS's by 11%) and by up to 1.3 in ZnO, though changes over 0.2 eV within a host all had the right sign. Ten widths in GaN were within 11% on average, but their order was unreliable.", "cross_sections": "Missed badly. 30 of 44 got a value. The 16 that release under three times their relaxation energy were off by a median factor of 10, and by up to 10⁵. The other 14 were off by a median factor of about 6,000, and by up to 10¹⁰ or more, nearly all too low, as were all 7 at attractive centres.", "barriers": "Missed. The cross-sections' own had a value for only 11, which missed by 0.02 eV on average, or as much as their size. Of the 16 classical barriers on the curves, 8 were under 0.1 eV, and the rest were 0.12 to 2.3 eV. So a high barrier or a small cross-section here doesn't show that the real capture is slow."}, "known_error": "A random sample, of 69 levels of 25 defects, was repeated in HSE06 in a cell about twice as large, at one k-point. In gaps over 2 eV the levels moved by 0.3% of the gap on average, the relaxation energies by 1.5% of their mean and the barriers by 5% of theirs. In narrower gaps those were 1.3%, 7% and 27%, the last mostly in a few cases. Cross-sections typically moved under twofold, but at worst by over 10⁵ (in Ge). By the later, fuller set of those repeats, about one in nine distances between the minima, and one in seven Huang–Rhys factors, moved by 10% or more. Searching 26 crossings in all coordinates changed their barriers by about 20% of their mean, and lowered 5 by over 0.1 eV. In a small cell, VASP's HSE06 repeated 172 sums of the two relaxation energies to 0.3% of their mean in the wider gaps, and to 0.5% in the narrower. In one more it ended in another electronic state, and was 55% higher. A barrier that rests on an extended curve is rough. Searching 61 defects again, with three times the random moves, found a lower state at 7 of their 183 stable charges (4%).", "definitions": "Q is the mass-weighted distance along the straight line from the higher charge's minimum (x = 0) to the lower's (x = 1). A charge's relaxation energy is its energy at the other's structure above its own minimum. Its phonon energy is from the cell's curvature along Q about that minimum, and its Huang–Rhys factor counts the phonons in its relaxation. A barrier on the curves is the least classical energy at which the two states meet, with the carrier at its band's edge. Tunnelling or a crossing off the line can make a real activation energy far lower, and a repulsive centre's field adds to it. Marcus's is (released − λ)²/4λ, for the mean relaxation energy λ, where the two are within twofold. A capture is inverted if it releases more than the final charge's relaxation energy. Light's energies are vertical ones, between the level and that band's edge. They're given where they lie in the gap and both charges keep the carrier on the defect, and don't show that it glows. A width is at half height, for a Gaussian. It takes one vibration along the line for all those in the cell, and so is narrower than they would give wherever soft and stiff ones both take part. A cross-section is for direct capture by many phonons alone, into one final structure, and is the coefficient over √(3kT/m), with the density-of-states mass. It leaves out capture through excited or hydrogen-like states, other vibrations, Auger capture and light, so a real one can be far larger. The carrier is taken to be in its band, though many oxides trap holes by themselves. A host's atom between the sites, with an empty site beside it, has sometimes just swung aside by about 1 Å, with its bonds whole. A small v is a vacancy.", "notes_with_values_in_HSE06_unless_they_name_another_method": ["Some of these results are doubtful; see the notes after them."], "band_gap_eV": {"HSE06": 7.82, "DD-r²SCAN": 10.58, "HISS": 8.97, "r²SCAN": 6.61}, "level_above_valence_band_eV": {"HSE06": 0.24, "DD-r²SCAN": 1.73, "HISS": 0.7}, "distance_between_the_minima_u½Å": {"HSE06": 4.04, "DD-r²SCAN": 8.54, "HISS": 4.85}, "longest_move_of_an_atom_Å": {"HSE06": 0.45, "DD-r²SCAN": 1.19, "HISS": 0.6}, "part_of_each_relaxation_energy_from_ions_beyond_the_cell_eV": 0.33, "states": [{"charge": 1, "net_spin_μB": 1, "structure_in_HSE06": "One F lies between the sites, with 2 O at 1.93 to 2.38 Å and 1 As at 2.36 Å. One As lies on a 4-fold site of Si, with 4 O at 1.67 to 1.69 Å. Those two atoms are 2.36 Å apart.", "relaxation_is_a_rough_one_from_an_extended_curve_in": "HSE06, DD-r²SCAN and HISS", "relaxation_energy_eV": {"HSE06": 1.81, "DD-r²SCAN": 1.71, "HISS": 2.17}, "phonon_energy_meV": {"HSE06": 30, "DD-r²SCAN": 20, "HISS": 28}, "Huang_Rhys_factor": {"HSE06": 52.0, "DD-r²SCAN": 73.0, "HISS": 68.0}}, {"charge": 0, "net_spin_μB": 0, "structure_in_HSE06": "One F lies between the sites, with 1 As at 1.76 Å, 7 O at 2.35 to 3.00 Å and 3 Si at 2.85 to 2.99 Å. One As lies on a 4-fold site of Si, with 4 O at 1.70 to 1.75 Å and 1 F at 1.76 Å. Those two atoms are 1.76 Å apart.", "relaxation_energy_eV": {"HSE06": 3.28, "DD-r²SCAN": 3.8, "HISS": 3.68}, "phonon_energy_meV": {"HSE06": 52, "DD-r²SCAN": 30, "HISS": 51}, "Huang_Rhys_factor": {"HSE06": 59.0, "DD-r²SCAN": 120.0, "HISS": 68.0}}], "electron_capture": {"reaction": "As_Si–F_i(+1) + e⁻ → As_Si–F_i(0)", "centre": "attractive", "energy_released_eV": {"HSE06": 7.59, "DD-r²SCAN": 8.85, "HISS": 8.28}, "barrier_rests_on_an_extended_curve_in": "HSE06 and HISS", "barrier_on_the_curves_eV": {"DD-r²SCAN": "not found, as the level stops moving", "HISS": "over 2.5"}, "Marcus's_barrier_eV": {"HSE06": 2.49, "HISS": 2.45}, "emitted_light_eV": {"HSE06": 4.31, "DD-r²SCAN": 5.05, "HISS": 4.59}, "its_width_at_0_K_eV": {"HSE06": 0.91, "DD-r²SCAN": 0.54, "HISS": 0.83}, "doubts_on_the_cross_section": "An attractive centre often captures much faster through its hydrogen-like states.", "direct_multiphonon_cross_section_at_300_K_cm²": {"HSE06": "under 1e-24", "HISS": "under 1e-24"}, "in_HSE06": {"coupling_eV_per_u½Å": 0.031, "coupling_taken_at": "As_Si–F_i(+1)", "Sommerfeld_factor_at_300_K": 25.0}}, "hole_capture": {"reaction": "As_Si–F_i(0) + h⁺ → As_Si–F_i(+1)", "centre": "neutral", "energy_released_eV": {"HSE06": 0.24, "DD-r²SCAN": 1.73, "HISS": 0.7}, "barrier_rests_on_an_extended_curve_in": "HSE06, DD-r²SCAN and HISS", "barrier_on_the_curves_eV": {"DD-r²SCAN": 0.0}, "Marcus's_barrier_eV": {"HSE06": 0.52, "HISS": 0.42}, "absorbed_light_that_frees_the_carrier_eV": {"HSE06": 3.52, "DD-r²SCAN": 5.53, "HISS": 4.38}, "direct_multiphonon_cross_section_at_300_K_cm²": {"HSE06": 7.2e-22, "HISS": 2.2e-20}, "its_range_among_the_hybrids_in_decades": 1.5, "in_HSE06": {"coupling_eV_per_u½Å": 0.013, "coupling_taken_at": "As_Si–F_i(+1)", "Sommerfeld_factor_at_300_K": 1.0, "coefficient_at_300_K_cm³_per_s": 4.1e-15, "cross_section_cm²": {"150 K": "under 1e-24", "450 K": 5.9e-20}, "its_activation_energy_near_300_K_eV": 0.32}}, "agreement_between_methods": {"the_level_lies": {"in the gap's lower half": "HSE06, DD-r²SCAN and HISS"}, "the_lower_barrier_on_the_curves_is": {"the hole's": "HSE06 and HISS"}, "the_electron's_capture_is": {"inverted": "HSE06, DD-r²SCAN and HISS"}, "the_hole's_capture_is": {"not inverted": "HSE06 and HISS", "inverted": "DD-r²SCAN"}, "range_of_λ_among_the_hybrids_as_percent_of_its_mean": 14}, "atoms_in_HSE06": {"orbital_that_takes_the_carrier": "By Löwdin's projections at x = 0.5 and one k-point, which can make like atoms differ, it has 38% on F1 (mostly p), 37% on O5 (mostly p), 8% on O2 (mostly p) and 5% on O6 (mostly p), and 2% on the half of the atoms that is furthest from the defect.", "bonds_and_near_distances_that_change_most_Å_from_+1_to_0": ["F1–As1 2.356 → 1.755", "F1–O5 1.93 → 2.44", "O4–As1 1.685 → 1.754", "O5–Si2 1.649 → 1.587", "Si1–O5 1.647 → 1.590", "O2–As1 1.674 → 1.721", "Si3–O1 1.669 → 1.628"], "columns": "atom | place at x = 0, in Å from the defect's middle | move to x = 1, in Å | moments at x = 0 and 1, in μB | Bader charges likewise", "nearest_atoms": ["F1 | 0.54 0.44 -0.95 | -0.19 -0.17 0.38 | 0.54 0.00 | -0.40 -0.74", "As1 | -0.54 -0.44 0.95 | 0.04 0.09 -0.12 | 0.00 0.00 | 3.07 3.13", "O1 | 0.98 -0.14 1.59 | -0.07 0.06 0.15 | 0.00 0.00 | -1.40 -1.45", "O2 | -1.29 0.98 0.47 | -0.26 0.02 0.13 | 0.04 0.00 | -1.38 -1.43", "O3 | -0.60 -1.71 -0.14 | -0.05 -0.12 0.11 | 0.00 0.00 | -1.39 -1.42", "O4 | -1.47 -0.99 2.25 | 0.03 0.03 -0.06 | 0.00 0.00 | -1.43 -1.47", "O5 | 2.36 0.41 -1.58 | 0.13 0.05 -0.16 | 0.37 0.00 | -1.35 -1.67", "Si1 | 2.00 -0.75 -2.69 | 0.01 0.04 -0.01 | 0.01 0.00 | 3.35 3.36", "Si3 | 1.97 -0.72 2.80 | -0.04 0.00 0.03 | 0.00 0.00 | 3.35 3.35", "O6 | 3.41 -1.09 -3.36 | -0.09 -0.13 -0.13 | 0.02 0.00 | -1.66 -1.67", "O7 | 4.11 2.21 -1.92 | 0.12 0.07 0.10 | 0.01 0.00 | -1.66 -1.67"]}, "curves_in_HSE06": {"columns": "x | Q in u½Å | the cell's energy in eV above its own minimum, of As_Si–F_i(+1) | of As_Si–F_i(0). Brackets mark a point that the curve leaves out, as one charge's electrons are changing their state there or before it, and a dash one that wasn't obtained.", "points": ["-1.02 | -4.10 | 2.600 | (9.853)", "-0.77 | -3.11 | 1.417 | (8.035)", "-0.53 | -2.14 | 0.625 | 6.232", "-0.31 | -1.25 | 0.197 | 4.712", "0.00 | 0.00 | 0.000 | 2.947", "0.25 | 1.01 | 0.099 | 1.811", "0.50 | 2.02 | 0.328 | 0.908", "0.75 | 3.03 | (0.500) | 0.265", "1.00 | 4.04 | (0.498) | 0.000", "1.19 | 4.81 | (0.747) | 0.221", "1.30 | 5.27 | (1.161) | 0.638", "1.43 | 5.78 | (1.965) | 1.451", "1.54 | 6.24 | – | 2.664"]}, "host_crystal": {"primitive_cell_Å": ["4.9192 0.0000 0.0000", "-2.4596 4.2602 0.0000", "0.0000 0.0000 5.4160"], "supercell_matrix": [[-2, 1, 0], [-2, -3, 0], [2, 1, 2]], "nearest_image_Å": 13, "means_over_directions_in_r²SCAN": {"optical_permittivity": 2.4, "static_permittivity": 4.5, "mean_longitudinal_optical_phonon_meV": 124}, "masses_of_one_band_and_valley_in_HSE06": {"electron": {"density_of_states": 0.49, "harmonic_mean": 0.49}, "hole": {"density_of_states": 4.2, "harmonic_mean": 3.0}}}, "notes_on_the_results": {"notes_with_values_in_HSE06_unless_they_name_another_method": ["In DD-r²SCAN an atom ended over 0.25 Å from its start, so the values are for another structure than HSE06's.", "In DD-r²SCAN the level stops moving along the line before it reaches the conduction band. An excited state, which an extended curve may follow, or other motions could still take it there, so this doesn't show that electrons are captured slowly.", "In DD-r²SCAN an atom moves by over 0.6 Å, so one straight vibration describes the change only roughly.", "In r²SCAN a carrier spread over the cell on relaxing, so there are no values.", "A level that involves a strongly relaxed state can depend on the cell. "]}, "run_times": ["HSE06 relaxation and search for lower electronic states in our DFT code, 3 runs (145 atoms): 22 to 31 s each on one H100.", "HSE06 in our DFT code: both charges' relaxations, the points of both curves, and the searches for lower electronic states (145 atoms): 148 s on one H100.", "HSE06 relaxation of the perfect supercell, and band edges in the primitive cell, in our DFT code (144 atoms): 15 s on one H200.", "HSE06 electron–phonon couplings with the band edges in our DFT code (145 atoms): 84 s on one H100.", "DD-r²SCAN in our DFT code: both charges' relaxations, the points of both curves, and the searches for lower electronic states (145 atoms): 292 s on one H100.", "DD-r²SCAN relaxation of the perfect supercell, and band edges in the primitive cell, in our DFT code (144 atoms): 16 s on one H200.", "HISS in our DFT code: both charges' relaxations, the points of both curves, and the searches for lower electronic states (145 atoms): 211 s on one H100.", "HISS relaxation of the perfect supercell, and band edges in the primitive cell, in our DFT code (144 atoms): 24 s on one H200.", "r²SCAN in our DFT code: both charges' relaxations, the points of both curves, and the searches for lower electronic states (145 atoms): 597 s on 32 vCPUs (Intel Xeon 6975P-C).", "r²SCAN relaxation of the perfect supercell, and band edges in the primitive cell, in our DFT code (144 atoms): 10 s on 32 vCPUs (AMD EPYC)."]}